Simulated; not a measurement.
{"formula": "Na3Cr(PO4)2", "space_group": "C2/m", "property": "magnetic ground state among collinear orders", "method": {"name": "r²SCAN+U (U = 1 eV on Cr)", "program": "dft", "known_error": "On oxides and halides with a U in our tests, it told rightly whether a magnet has a net moment or is an antiferromagnet in 158 of 184, missed measured ordered moments by 0.3 μB on average, and gave an order to 10 of 11 that really have none. Its competing phases and elements may have used any of our builds. Put on one zero, their energies agreed within 0.13 meV per atom in nine of ten, but about one magnetic run in fifty ended in another state."}, "notes": ["The moments are spins alone, and a site's is that within a sphere whose radius is about 0.4 of its atom's shortest bond.", "In our tests on oxides, the gap in r²SCAN with a U missed measured ones by 0.5 eV on average, and was about as often too wide as too narrow."], "caution": "Some of these results are doubtful; see the notes after them.", "structure": {"cell": {"a": 8.423, "b": 5.304, "c": 6.969, "beta": 90.79}, "sites": [["Na", "2a", 0, 0, 0], ["Na", "4i", 0.3064, 0, 0.7751], ["Cr", "2c", 0, 0, 0.5], ["P", "4i", 0.3467, 0, 0.2841], ["O", "4i", 0.2301, 0, 0.451], ["O", "4i", 0.2607, 0, 0.093], ["O", "8j", 0.0436, 0.2624, 0.7032]], "relaxed_in": "r²SCAN+U (U = 1 eV on Cr)", "starting_structure": "a calculated one, made by putting other elements into a structure from the Materials Project or the Crystallography Open Database and relaxing it with the learned potential PET-OMat"}, "values": {"magnetic_order": "antiferromagnetic", "kind_of_order_is_decided_in_this_method": true, "net_moment_μB_per_formula_unit": 0.0, "site_moments_μB": {"Cr": [2.45, -2.45]}, "list_of_orders": [{"order": "the ground state's order (spins opposed in half of the Cr–Cr pairs at 4.98 Å and all at 6.97 Å)", "energy_meV_per_magnetic_atom": -2.0}, {"order": "spins opposed in half of the Cr–Cr pairs at 4.98 Å and none at 6.97 Å", "energy_meV_per_magnetic_atom": -2.0}, {"order": "spins opposed in none of the Cr–Cr pairs at 4.98 Å and all at 6.97 Å", "energy_meV_per_magnetic_atom": 0.0}, {"order": "parallel spins", "energy_meV_per_magnetic_atom": 0}, {"order": "spins opposed in all of the Cr–Cr pairs at 4.98 Å and all at 6.97 Å", "energy_meV_per_magnetic_atom": 0.5}]}, "measured": ["Measured on Na3Cr(PO4)2 (C2/c): saturation moment per atom 0.2071 μB (powder, in a saturating field, 1.6 K, pulsed-field magnetisation scaled to SQUID data)."], "ground_state": {"method": "r²SCAN+U", "program": "dft", "energy_above_hull_meV_per_atom": 0}, "notes_on_the_results": {"notes": ["By their coarse meshes of k-points, the list's energies can be several meV off.", "Spins are opposed in half of the Cr–Cr pairs at 4.98 Å and in all at 5.30 Å. The spins form alternating (1 1 −1) layers, 3.8 Å apart.", "This is the lowest state found from seven collinear starts. The list's distances and energies, per Cr, are from rougher runs with fewer k-points, on the structure relaxed from parallel spins. With the full k-points, and relaxed only where that promised a gain, this state lies 2.0 meV per Cr below parallel spins. Relaxing this order promised next to no gain, so its structure is the one to which the parallel start relaxed. The list leaves out further states, from +0.5 up."]}}